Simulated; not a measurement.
{"formula": "Bi2TeSe2", "space_group": "R3m", "property": "infrared spectrum", "method": {"name": "r²SCAN+rVV10, from the harmonic vibrations at Γ and the Born charges, with the response to a field in r²SCAN", "program": "dft", "known_error": "In our tests of r²SCAN on 200 measured infrared and Raman lines of 41 crystals, half of the frequencies were within 1.6% and nine in ten within 7%, soft ones worst, but no intensity was compared with a measurement."}, "notes": ["By symmetry, the optical modes are 4A1 + 4E, seen in both Raman and infrared spectra.", "Only a few kinds of bond are examined in naming a mode's motion, so it may also stretch others.", "The lines are at their harmonic, transverse frequencies. Stability away from Γ wasn't calculated. Intensities are areas, averaged over directions and for a mole of the formula as it's written. A relative one has the largest as 100. Brackets give the direction of the field that is absorbed. Only the main shares of the kinetic energy are given.", "r²SCAN can greatly overstate the polar distortion of a salt of Pb or Bi, and the frequencies and the static permittivity may then be well off.", "The remaining notes are on the crystal's structure and ground state.", "The ground state's two gaps alone don't show whether spin–orbit coupling has inverted the bands.", "Without spin–orbit coupling, the gap in r²SCAN+rVV10 of a compound of Pb, Bi or Po can be far wider than the real one, as it is in PbTe and Bi₂Te₃.", "With spin–orbit coupling a gap in r²SCAN+rVV10 is usually too narrow, unless the bands are inverted, so it needn't be nearer the real one than the gap without."], "caution": "Some of these results are doubtful; see the notes after them.", "values": {"infrared_active_lines": 8, "strongest_line_cm-1": 75, "its_intensity_km_per_mol": 2105, "total_intensity_km_per_mol": 2396, "highest_polar_longitudinal_frequency_cm-1": 171, "lines": [{"frequency_cm-1": 38, "symmetry": "E (⊥ c)", "relative_intensity": 0, "raman_active": true, "kinetic_energy": "Bi 79%"}, {"frequency_cm-1": 67, "symmetry": "A1 (∥ c)", "relative_intensity": 0, "raman_active": true, "kinetic_energy": "Bi 61%, Te 22%, Se 17%"}, {"frequency_cm-1": 75, "symmetry": "E (⊥ c)", "relative_intensity": 100, "raman_active": true, "kinetic_energy": "Se 56%, Bi 36%", "motion": "stretches Bi–Se"}, {"frequency_cm-1": 117, "symmetry": "E (⊥ c)", "relative_intensity": 0, "raman_active": true, "kinetic_energy": "Te 60%, Bi 20%, Se 20%", "motion": "stretches Bi–Te"}, {"frequency_cm-1": 134, "symmetry": "E (⊥ c)", "relative_intensity": 2, "raman_active": true, "kinetic_energy": "Se 94%", "motion": "stretches Bi–Se"}, {"frequency_cm-1": 142, "symmetry": "A1 (∥ c)", "relative_intensity": 7, "raman_active": true, "kinetic_energy": "Se 87%", "motion": "stretches Bi–Se"}, {"frequency_cm-1": 155, "symmetry": "A1 (∥ c)", "relative_intensity": 4, "raman_active": true, "kinetic_energy": "Te 42%, Bi 39%, Se 20%", "motion": "stretches Bi–Te and Bi–Se"}, {"frequency_cm-1": 169, "symmetry": "A1 (∥ c)", "relative_intensity": 0, "raman_active": true, "kinetic_energy": "Se 54%, Bi 33%"}]}, "structure": {"cell": {"a": 4.223, "c": 30.063}, "sites": [["Bi", "3a", 0, 0, 0], ["Bi", "3a", 0, 0, 0.2074], ["Te", "3a", 0, 0, 0.3927], ["Se", "3a", 0, 0, 0.6028], ["Se", "3a", 0, 0, 0.8235]], "relaxed_in": "r²SCAN+rVV10", "starting_structure": "a calculated one from the Materials Project"}, "ground_state": {"method": "r²SCAN+rVV10", "program": "dft", "energy_above_hull_meV_per_atom": 1, "magnetic_order": "none"}, "notes_on_the_results": {"notes": ["The Born charges, as means over directions and each element's atoms, are 5.19 for Bi, −2.13 for Te and −4.13 for Se. A line's dipole needn't follow from the mean Born charges, since their principal values run from 2.57 to 7.14 for Bi, from −3.00 to −0.38 for Te and from −5.34 to −1.37 for Se.", "Spin–orbit coupling more than halves the gap in r²SCAN+rVV10, so these values, which leave it out, may be far off.", "The remaining notes are on the crystal's structure and ground state.", "Learned potentials relaxed some other structures of this formula and put them higher, and DFT didn't calculate them, so one may still be lower."]}, "run_times": {"this_property": ["r²SCAN+rVV10 finite-difference Γ-point phonons with their ground state (5 atoms, 338 k-points): 52 s on 16 vCPUs (AMD EPYC).", "r²SCAN DFPT permittivity and Born charges with their ground state (5 atoms, 338 k-points, further k-points of its own for the field's response): 55 s on 16 vCPUs (AMD EPYC).", "Together these used 29 vCPU-minutes."]}}